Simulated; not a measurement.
{"formula": "AgTa3S6", "space_group": "P6_3/mcm", "property": "band gap", "method": {"name": "HSE06, without phonons or spin–orbit coupling, but for the values that name the coupling", "program": "dft", "known_error": "In our tests HSE06 closed several narrow gaps, of up to 0.3 eV, and an optical one of 0.75 eV. A zero can also be false where the real crystal has a lower symmetry."}, "notes": ["The calculation keeps the crystal's symmetry, so it could miss a gap that needs orbitals or charges to order, or atoms to pair."], "structure": {"cell": {"a": 5.819, "c": 13.523}, "sites": [["Ag", "2b", 0, 0, 0], ["Ta", "2a", 0, 0, 0.25], ["Ta", "4c", "1/3", "2/3", 0.25], ["S", "12k", 0.3379, 0, 0.1361]], "relaxed_in": "r²SCAN", "starting_structure": "a guess, made by putting other elements into another crystal's structure, and relaxing or resizing it with learned potentials"}, "values": {"band_gap_eV": 0.0, "band_gap_with_spin_orbit_eV": 0.0}, "ground_state": {"method": "r²SCAN", "program": "dft", "energy_above_hull_meV_per_atom": 8, "band_gap_eV": 0.0, "band_gap_with_spin_orbit_eV": 0.0, "magnetic_order": "none"}, "notes_on_the_results": {"notes": ["When HSE06 is made self-consistent with spin–orbit coupling, there is still no gap."]}, "run_times": {"this_property": ["HSE06 single point with band energies (20 atoms, 50 k-points, bands at 6 k-points): 42 s on 16 vCPUs (AMD EPYC).", "HSE06 single point (20 atoms, 50 k-points): 29 s on 16 vCPUs (AMD EPYC).", "r²SCAN+SOC single point with band energies (20 atoms, 108 k-points, with a search for the band edges over many further k-points): 18 s on 16 vCPUs (AMD EPYC).", "HSE06+SOC single point with band energies (20 atoms, 50 k-points, bands at 2 k-points): 5.3 min on 16 vCPUs (AMD EPYC).", "Together these used 1.8 vCPU-hours."]}}